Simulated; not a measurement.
{"formula": "K2Ni(CO3)2·4H2O", "space_group": "P2_1/c", "property": "infrared spectrum", "method": {"name": "r²SCAN+U+rVV10 (U = 2.4 eV on Ni), from the harmonic vibrations at Γ and the Born charges, with those charges from Berry phases, and with the electronic permittivity in HSE06", "program": "dft", "known_error": "In our tests of r²SCAN on 200 measured infrared and Raman lines of 41 crystals, half of the frequencies were within 1.6% and nine in ten within 7%, soft ones worst, but no intensity was compared with a measurement; none of those tests was on a magnet."}, "notes": ["In our tests HSE06's electronic permittivity was 5% below the measured one in MnO, and 7 to 25% below PBEsol+U's in four oxides.", "By symmetry, the optical modes are 33Ag + 33Bg, seen in Raman spectra alone; and 35Au + 34Bu, seen in infrared spectra alone.", "Only a few kinds of bond are examined in naming a mode's motion, so it may also stretch others.", "The lines are at their harmonic, transverse frequencies. Stability away from Γ wasn't calculated. Intensities are areas, averaged over directions and for a mole of the formula as it's written. A relative one has the largest as 100, and is null where symmetry forbids the line. Brackets give the direction of the field that is absorbed. Only the main shares of the kinetic energy are given.", "The remaining notes are on the crystal's structure and ground state.", "In our tests on oxides of divalent Mn or Ni, the gap in r²SCAN with a U was mostly too narrow, by up to 1.8 eV.", "r²SCAN+U+rVV10 can choose the wrong magnetic order, or give one to a crystal that really has none."], "caution": "Some of these results are doubtful; see the notes after them.", "values": {"infrared_active_lines": 69, "strongest_line_cm-1": 2825, "its_intensity_km_per_mol": 3996, "total_intensity_km_per_mol": 26224, "highest_polar_longitudinal_frequency_cm-1": 3446, "lines": [{"frequency_cm-1": 60, "symmetry": "Au (∥ b)", "relative_intensity": 0, "raman_active": false, "kinetic_energy": "O 39%, K 32%, Ni 25%"}, {"frequency_cm-1": 61, "symmetry": "Ag", "relative_intensity": null, "raman_active": true, "kinetic_energy": "O 66%, K 22%"}, {"frequency_cm-1": 80, "symmetry": "Ag", "relative_intensity": null, "raman_active": true, "kinetic_energy": "O 49%, K 42%"}, {"frequency_cm-1": 80, "symmetry": "Bu (⊥ b)", "relative_intensity": 0, "raman_active": false, "kinetic_energy": "O 57%, Ni 33%"}, {"frequency_cm-1": 83, "symmetry": "Bg", "relative_intensity": null, "raman_active": true, "kinetic_energy": "K 61%, O 31%"}, {"frequency_cm-1": 88, "symmetry": "Bg", "relative_intensity": null, "raman_active": true, "kinetic_energy": "O 82%"}, {"frequency_cm-1": 100, "symmetry": "Ag", "relative_intensity": null, "raman_active": true, "kinetic_energy": "K 53%, O 41%"}, {"frequency_cm-1": 105, "symmetry": "Ag", "relative_intensity": null, "raman_active": true, "kinetic_energy": "K 78%, O 21%"}, {"frequency_cm-1": 106, "symmetry": "Au (∥ b)", "relative_intensity": 0, "raman_active": false, "kinetic_energy": "K 53%, O 38%"}, {"frequency_cm-1": 108, "symmetry": "Bg", "relative_intensity": null, "raman_active": true, "kinetic_energy": "K 69%, O 29%"}, {"frequency_cm-1": 109, "symmetry": "Bu (⊥ b)", "relative_intensity": 2, "raman_active": false, "kinetic_energy": "K 54%, O 37%"}, {"frequency_cm-1": 117, "symmetry": "Au (∥ b)", "relative_intensity": 0, "raman_active": false, "kinetic_energy": "K 48%, O 30%, Ni 19%"}, {"frequency_cm-1": 122, "symmetry": "Bu (⊥ b)", "relative_intensity": 0, "raman_active": false, "kinetic_energy": "K 58%, O 36%"}, {"frequency_cm-1": 123, "symmetry": "Bg", "relative_intensity": null, "raman_active": true, "kinetic_energy": "K 74%, O 24%"}, {"frequency_cm-1": 125, "symmetry": "Au (∥ b)", "relative_intensity": 0, "raman_active": false, "kinetic_energy": "O 41%, Ni 30%, K 26%"}, {"frequency_cm-1": 135, "symmetry": "Bu (⊥ b)", "relative_intensity": 0, "raman_active": false, "kinetic_energy": "K 61%, O 21%, Ni 16%"}, {"frequency_cm-1": 139, "symmetry": "Au (∥ b)", "relative_intensity": 0, "raman_active": false, "kinetic_energy": "O 50%, Ni 20%, K 20%"}, {"frequency_cm-1": 143, "symmetry": "Ag", "relative_intensity": null, "raman_active": true, "kinetic_energy": "O 82%", "motion": "shifts H₂O groups"}, {"frequency_cm-1": 144, "symmetry": "Au (∥ b)", "relative_intensity": 1, "raman_active": false, "kinetic_energy": "O 51%, K 30%"}, {"frequency_cm-1": 147, "symmetry": "Bu (⊥ b)", "relative_intensity": 0, "raman_active": false, "kinetic_energy": "O 41%, Ni 30%, K 25%"}, {"frequency_cm-1": 156, "symmetry": "Ag", "relative_intensity": null, "raman_active": true, "kinetic_energy": "O 46%, K 46%"}, {"frequency_cm-1": 159, "symmetry": "Bg", "relative_intensity": null, "raman_active": true, "kinetic_energy": "O 75%, K 21%"}, {"frequency_cm-1": 173, "symmetry": "Au (∥ b)", "relative_intensity": 0, "raman_active": false, "kinetic_energy": "O 50%, K 34%"}, {"frequency_cm-1": 181, "symmetry": "Bg", "relative_intensity": null, "raman_active": true, "kinetic_energy": "O 64%, K 27%"}, {"frequency_cm-1": 185, "symmetry": "Bu (⊥ b)", "relative_intensity": 1, "raman_active": false, "kinetic_energy": "O 71%, K 19%"}, {"frequency_cm-1": 186, "symmetry": "Ag", "relative_intensity": null, "raman_active": true, "kinetic_energy": "O 85%"}, {"frequency_cm-1": 188, "symmetry": "Bu (⊥ b)", "relative_intensity": 1, "raman_active": false, "kinetic_energy": "O 63%, K 16%"}, {"frequency_cm-1": 196, "symmetry": "Ag", "relative_intensity": null, "raman_active": true, "kinetic_energy": "O 90%", "motion": "turns CO₃ groups"}, {"frequency_cm-1": 196, "symmetry": "Au (∥ b)", "relative_intensity": 0, "raman_active": false, "kinetic_energy": "O 76%"}, {"frequency_cm-1": 196, "symmetry": "Bg", "relative_intensity": null, "raman_active": true, "kinetic_energy": "O 68%, K 20%", "motion": "shifts CO₃ groups"}, {"frequency_cm-1": 199, "symmetry": "Bg", "relative_intensity": null, "raman_active": true, "kinetic_energy": "O 80%"}, {"frequency_cm-1": 213, "symmetry": "Ag", "relative_intensity": null, "raman_active": true, "kinetic_energy": "O 68%, K 26%"}, {"frequency_cm-1": 214, "symmetry": "Bg", "relative_intensity": null, "raman_active": true, "kinetic_energy": "O 95%"}, {"frequency_cm-1": 216, "symmetry": "Au (∥ b)", "relative_intensity": 2, "raman_active": false, "kinetic_energy": "O 66%, Ni 23%"}, {"frequency_cm-1": 217, "symmetry": "Bu (⊥ b)", "relative_intensity": 4, "raman_active": false, "kinetic_energy": "O 68%, Ni 18%"}, {"frequency_cm-1": 224, "symmetry": "Bu (⊥ b)", "relative_intensity": 0, "raman_active": false, "kinetic_energy": "O 78%, Ni 15%"}, {"frequency_cm-1": 230, "symmetry": "Au (∥ b)", "relative_intensity": 0, "raman_active": false, "kinetic_energy": "O 83%", "motion": "turns CO₃ groups"}, {"frequency_cm-1": 237, "symmetry": "Bg", "relative_intensity": null, "raman_active": true, "kinetic_energy": "O 86%", "motion": "shifts H₂O groups"}, {"frequency_cm-1": 238, "symmetry": "Ag", "relative_intensity": null, "raman_active": true, "kinetic_energy": "O 83%"}, {"frequency_cm-1": 239, "symmetry": "Au (∥ b)", "relative_intensity": 0, "raman_active": false, "kinetic_energy": "O 70%, Ni 20%"}, {"frequency_cm-1": 240, "symmetry": "Bu (⊥ b)", "relative_intensity": 2, "raman_active": false, "kinetic_energy": "O 63%, Ni 21%"}, {"frequency_cm-1": 257, "symmetry": "Bu (⊥ b)", "relative_intensity": 3, "raman_active": false, "kinetic_energy": "O 78%"}, {"frequency_cm-1": 259, "symmetry": "Au (∥ b)", "relative_intensity": 3, "raman_active": false, "kinetic_energy": "O 66%, Ni 23%", "motion": "shifts H₂O groups"}, {"frequency_cm-1": 268, "symmetry": "Bg", "relative_intensity": null, "raman_active": true, "kinetic_energy": "O 90%"}, {"frequency_cm-1": 276, "symmetry": "Ag", "relative_intensity": null, "raman_active": true, "kinetic_energy": "O 93%", "motion": "turns CO₃ groups"}, {"frequency_cm-1": 276, "symmetry": "Au (∥ b)", "relative_intensity": 0, "raman_active": false, "kinetic_energy": "O 83%", "motion": "shifts H₂O groups"}, {"frequency_cm-1": 280, "symmetry": "Ag", "relative_intensity": null, "raman_active": true, "kinetic_energy": "O 88%", "motion": "shifts H₂O groups"}, {"frequency_cm-1": 291, "symmetry": "Bu (⊥ b)", "relative_intensity": 0, "raman_active": false, "kinetic_energy": "O 87%", "motion": "shifts H₂O groups"}, {"frequency_cm-1": 298, "symmetry": "Bg", "relative_intensity": null, "raman_active": true, "kinetic_energy": "O 91%", "motion": "shifts H₂O groups"}, {"frequency_cm-1": 309, "symmetry": "Bu (⊥ b)", "relative_intensity": 0, "raman_active": false, "kinetic_energy": "O 60%, Ni 34%", "motion": "stretches Ni–O"}, {"frequency_cm-1": 321, "symmetry": "Au (∥ b)", "relative_intensity": 0, "raman_active": false, "kinetic_energy": "O 66%, Ni 29%", "motion": "stretches Ni–O"}, {"frequency_cm-1": 331, "symmetry": "Ag", "relative_intensity": null, "raman_active": true, "kinetic_energy": "O 87%", "motion": "shifts H₂O groups"}, {"frequency_cm-1": 335, "symmetry": "Bg", "relative_intensity": null, "raman_active": true, "kinetic_energy": "O 85%", "motion": "shifts H₂O groups"}, {"frequency_cm-1": 345, "symmetry": "Bu (⊥ b)", "relative_intensity": 7, "raman_active": false, "kinetic_energy": "O 87%", "motion": "shifts H₂O groups"}, {"frequency_cm-1": 347, "symmetry": "Ag", "relative_intensity": null, "raman_active": true, "kinetic_energy": "O 93%", "motion": "shifts H₂O groups"}, {"frequency_cm-1": 348, "symmetry": "Au (∥ b)", "relative_intensity": 2, "raman_active": false, "kinetic_energy": "O 81%", "motion": "shifts H₂O groups"}, {"frequency_cm-1": 361, "symmetry": "Bg", "relative_intensity": null, "raman_active": true, "kinetic_energy": "O 92%", "motion": "shifts H₂O groups"}, {"frequency_cm-1": 382, "symmetry": "Bu (⊥ b)", "relative_intensity": 0, "raman_active": false, "kinetic_energy": "O 68%, Ni 27%", "motion": "shifts H₂O groups"}, {"frequency_cm-1": 383, "symmetry": "Bg", "relative_intensity": null, "raman_active": true, "kinetic_energy": "O 91%", "motion": "shifts H₂O groups"}, {"frequency_cm-1": 389, "symmetry": "Ag", "relative_intensity": null, "raman_active": true, "kinetic_energy": "O 91%", "motion": "shifts H₂O groups"}, {"frequency_cm-1": 402, "symmetry": "Au (∥ b)", "relative_intensity": 0, "raman_active": false, "kinetic_energy": "O 73%, Ni 18%", "motion": "shifts H₂O groups"}, {"frequency_cm-1": 402, "symmetry": "Bu (⊥ b)", "relative_intensity": 1, "raman_active": false, "kinetic_energy": "O 71%, Ni 21%", "motion": "shifts H₂O groups"}, {"frequency_cm-1": 404, "symmetry": "Au (∥ b)", "relative_intensity": 1, "raman_active": false, "kinetic_energy": "O 72%, Ni 22%", "motion": "shifts H₂O groups"}, {"frequency_cm-1": 668, "symmetry": "Bu (⊥ b)", "relative_intensity": 1, "raman_active": false, "kinetic_energy": "H 81%, O 17%", "motion": "turns H₂O groups"}, {"frequency_cm-1": 672, "symmetry": "Au (∥ b)", "relative_intensity": 4, "raman_active": false, "kinetic_energy": "H 93%", "motion": "turns H₂O groups"}, {"frequency_cm-1": 674, "symmetry": "Bg", "relative_intensity": null, "raman_active": true, "kinetic_energy": "H 62%, O 34%", "motion": "turns H₂O groups"}, {"frequency_cm-1": 691, "symmetry": "Ag", "relative_intensity": null, "raman_active": true, "kinetic_energy": "H 84%, O 15%", "motion": "turns H₂O groups"}, {"frequency_cm-1": 700, "symmetry": "Ag", "relative_intensity": null, "raman_active": true, "kinetic_energy": "O 81%", "motion": "bends CO₃ groups"}, {"frequency_cm-1": 704, "symmetry": "Bu (⊥ b)", "relative_intensity": 4, "raman_active": false, "kinetic_energy": "O 86%", "motion": "bends CO₃ groups"}, {"frequency_cm-1": 706, "symmetry": "Au (∥ b)", "relative_intensity": 0, "raman_active": false, "kinetic_energy": "O 87%", "motion": "bends CO₃ groups"}, {"frequency_cm-1": 708, "symmetry": "Bg", "relative_intensity": null, "raman_active": true, "kinetic_energy": "O 87%", "motion": "bends CO₃ groups"}, {"frequency_cm-1": 712, "symmetry": "Ag", "relative_intensity": null, "raman_active": true, "kinetic_energy": "O 83%", "motion": "bends CO₃ groups"}, {"frequency_cm-1": 714, "symmetry": "Au (∥ b)", "relative_intensity": 0, "raman_active": false, "kinetic_energy": "O 90%", "motion": "bends CO₃ groups"}, {"frequency_cm-1": 723, "symmetry": "Bu (⊥ b)", "relative_intensity": 2, "raman_active": false, "kinetic_energy": "O 76%, H 18%", "motion": "bends CO₃ groups"}, {"frequency_cm-1": 725, "symmetry": "Bg", "relative_intensity": null, "raman_active": true, "kinetic_energy": "O 61%, H 35%", "motion": "bends CO₃ groups"}, {"frequency_cm-1": 787, "symmetry": "Au (∥ b)", "relative_intensity": 0, "raman_active": false, "kinetic_energy": "H 80%", "motion": "turns H₂O groups"}, {"frequency_cm-1": 792, "symmetry": "Ag", "relative_intensity": null, "raman_active": true, "kinetic_energy": "H 84%", "motion": "turns H₂O groups"}, {"frequency_cm-1": 800, "symmetry": "Bg", "relative_intensity": null, "raman_active": true, "kinetic_energy": "H 85%", "motion": "turns H₂O groups"}, {"frequency_cm-1": 805, "symmetry": "Bu (⊥ b)", "relative_intensity": 2, "raman_active": false, "kinetic_energy": "H 93%", "motion": "turns H₂O groups"}, {"frequency_cm-1": 835, "symmetry": "Bg", "relative_intensity": null, "raman_active": true, "kinetic_energy": "C 47%, H 42%", "motion": "bends CO₃ groups"}, {"frequency_cm-1": 838, "symmetry": "Ag", "relative_intensity": null, "raman_active": true, "kinetic_energy": "H 46%, C 40%"}, {"frequency_cm-1": 840, "symmetry": "Bu (⊥ b)", "relative_intensity": 3, "raman_active": false, "kinetic_energy": "C 60%, H 22%, O 18%", "motion": "bends CO₃ groups"}, {"frequency_cm-1": 845, "symmetry": "Bu (⊥ b)", "relative_intensity": 6, "raman_active": false, "kinetic_energy": "H 77%", "motion": "turns H₂O groups"}, {"frequency_cm-1": 846, "symmetry": "Au (∥ b)", "relative_intensity": 6, "raman_active": false, "kinetic_energy": "H 93%", "motion": "turns H₂O groups"}, {"frequency_cm-1": 857, "symmetry": "Au (∥ b)", "relative_intensity": 0, "raman_active": false, "kinetic_energy": "C 60%, H 20%, O 19%", "motion": "bends CO₃ groups"}, {"frequency_cm-1": 871, "symmetry": "Bg", "relative_intensity": null, "raman_active": true, "kinetic_energy": "H 68%, C 20%", "motion": "turns H₂O groups"}, {"frequency_cm-1": 873, "symmetry": "Ag", "relative_intensity": null, "raman_active": true, "kinetic_energy": "H 62%, C 26%", "motion": "turns H₂O groups"}, {"frequency_cm-1": 947, "symmetry": "Ag", "relative_intensity": null, "raman_active": true, "kinetic_energy": "H 89%", "motion": "turns H₂O groups"}, {"frequency_cm-1": 949, "symmetry": "Au (∥ b)", "relative_intensity": 2, "raman_active": false, "kinetic_energy": "H 89%", "motion": "turns H₂O groups"}, {"frequency_cm-1": 949, "symmetry": "Bu (⊥ b)", "relative_intensity": 4, "raman_active": false, "kinetic_energy": "H 87%", "motion": "turns H₂O groups"}, {"frequency_cm-1": 955, "symmetry": "Bg", "relative_intensity": null, "raman_active": true, "kinetic_energy": "H 88%", "motion": "turns H₂O groups"}, {"frequency_cm-1": 1000, "symmetry": "Bu (⊥ b)", "relative_intensity": 12, "raman_active": false, "kinetic_energy": "H 90%", "motion": "turns H₂O groups"}, {"frequency_cm-1": 1001, "symmetry": "Ag", "relative_intensity": null, "raman_active": true, "kinetic_energy": "H 90%", "motion": "turns H₂O groups"}, {"frequency_cm-1": 1001, "symmetry": "Au (∥ b)", "relative_intensity": 4, "raman_active": false, "kinetic_energy": "H 88%", "motion": "turns H₂O groups"}, {"frequency_cm-1": 1005, "symmetry": "Bg", "relative_intensity": null, "raman_active": true, "kinetic_energy": "H 88%", "motion": "turns H₂O groups"}, {"frequency_cm-1": 1081, "symmetry": "Bu (⊥ b)", "relative_intensity": 0, "raman_active": false, "kinetic_energy": "O 91%", "motion": "stretches C–O symmetrically"}, {"frequency_cm-1": 1082, "symmetry": "Ag", "relative_intensity": null, "raman_active": true, "kinetic_energy": "O 89%", "motion": "stretches C–O symmetrically"}, {"frequency_cm-1": 1083, "symmetry": "Bg", "relative_intensity": null, "raman_active": true, "kinetic_energy": "O 87%", "motion": "stretches C–O symmetrically"}, {"frequency_cm-1": 1085, "symmetry": "Au (∥ b)", "relative_intensity": 0, "raman_active": false, "kinetic_energy": "O 88%", "motion": "stretches C–O symmetrically"}, {"frequency_cm-1": 1156, "symmetry": "Ag", "relative_intensity": null, "raman_active": true, "kinetic_energy": "H 90%", "motion": "turns H₂O groups"}, {"frequency_cm-1": 1156, "symmetry": "Bg", "relative_intensity": null, "raman_active": true, "kinetic_energy": "H 90%", "motion": "turns H₂O groups"}, {"frequency_cm-1": 1158, "symmetry": "Bu (⊥ b)", "relative_intensity": 11, "raman_active": false, "kinetic_energy": "H 89%", "motion": "turns H₂O groups"}, {"frequency_cm-1": 1169, "symmetry": "Au (∥ b)", "relative_intensity": 0, "raman_active": false, "kinetic_energy": "H 90%", "motion": "turns H₂O groups"}, {"frequency_cm-1": 1402, "symmetry": "Ag", "relative_intensity": null, "raman_active": true, "kinetic_energy": "C 72%, O 25%", "motion": "stretches C–O antisymmetrically"}, {"frequency_cm-1": 1417, "symmetry": "Bu (⊥ b)", "relative_intensity": 56, "raman_active": false, "kinetic_energy": "C 72%, O 26%", "motion": "stretches C–O antisymmetrically"}, {"frequency_cm-1": 1419, "symmetry": "Au (∥ b)", "relative_intensity": 8, "raman_active": false, "kinetic_energy": "C 70%, O 26%", "motion": "stretches C–O antisymmetrically"}, {"frequency_cm-1": 1428, "symmetry": "Bg", "relative_intensity": null, "raman_active": true, "kinetic_energy": "C 72%, O 27%", "motion": "stretches C–O antisymmetrically"}, {"frequency_cm-1": 1438, "symmetry": "Ag", "relative_intensity": null, "raman_active": true, "kinetic_energy": "C 71%, O 26%", "motion": "stretches C–O antisymmetrically"}, {"frequency_cm-1": 1442, "symmetry": "Au (∥ b)", "relative_intensity": 30, "raman_active": false, "kinetic_energy": "C 70%, O 26%", "motion": "stretches C–O antisymmetrically"}, {"frequency_cm-1": 1454, "symmetry": "Bu (⊥ b)", "relative_intensity": 48, "raman_active": false, "kinetic_energy": "C 71%, O 25%", "motion": "stretches C–O antisymmetrically"}, {"frequency_cm-1": 1528, "symmetry": "Bg", "relative_intensity": null, "raman_active": true, "kinetic_energy": "C 70%, O 28%", "motion": "stretches C–O antisymmetrically"}, {"frequency_cm-1": 1661, "symmetry": "Bu (⊥ b)", "relative_intensity": 5, "raman_active": false, "kinetic_energy": "H 95%", "motion": "bends H₂O groups"}, {"frequency_cm-1": 1662, "symmetry": "Au (∥ b)", "relative_intensity": 0, "raman_active": false, "kinetic_energy": "H 93%", "motion": "bends H₂O groups"}, {"frequency_cm-1": 1667, "symmetry": "Ag", "relative_intensity": null, "raman_active": true, "kinetic_energy": "H 95%", "motion": "bends H₂O groups"}, {"frequency_cm-1": 1667, "symmetry": "Bg", "relative_intensity": null, "raman_active": true, "kinetic_energy": "H 94%", "motion": "bends H₂O groups"}, {"frequency_cm-1": 1685, "symmetry": "Bu (⊥ b)", "relative_intensity": 4, "raman_active": false, "kinetic_energy": "H 93%", "motion": "bends H₂O groups"}, {"frequency_cm-1": 1687, "symmetry": "Bg", "relative_intensity": null, "raman_active": true, "kinetic_energy": "H 93%", "motion": "bends H₂O groups"}, {"frequency_cm-1": 1687, "symmetry": "Ag", "relative_intensity": null, "raman_active": true, "kinetic_energy": "H 91%", "motion": "bends H₂O groups"}, {"frequency_cm-1": 1688, "symmetry": "Au (∥ b)", "relative_intensity": 0, "raman_active": false, "kinetic_energy": "H 92%", "motion": "bends H₂O groups"}, {"frequency_cm-1": 2823, "symmetry": "Ag", "relative_intensity": null, "raman_active": true, "kinetic_energy": "H 92%", "motion": "stretches O–H"}, {"frequency_cm-1": 2825, "symmetry": "Bu (⊥ b)", "relative_intensity": 100, "raman_active": false, "kinetic_energy": "H 92%", "motion": "stretches O–H"}, {"frequency_cm-1": 2835, "symmetry": "Bg", "relative_intensity": null, "raman_active": true, "kinetic_energy": "H 93%", "motion": "stretches O–H"}, {"frequency_cm-1": 2879, "symmetry": "Au (∥ b)", "relative_intensity": 61, "raman_active": false, "kinetic_energy": "H 93%", "motion": "stretches O–H"}, {"frequency_cm-1": 3073, "symmetry": "Bu (⊥ b)", "relative_intensity": 94, "raman_active": false, "kinetic_energy": "H 93%", "motion": "stretches O–H"}, {"frequency_cm-1": 3076, "symmetry": "Ag", "relative_intensity": null, "raman_active": true, "kinetic_energy": "H 94%", "motion": "stretches O–H"}, {"frequency_cm-1": 3078, "symmetry": "Au (∥ b)", "relative_intensity": 28, "raman_active": false, "kinetic_energy": "H 94%", "motion": "stretches O–H"}, {"frequency_cm-1": 3093, "symmetry": "Bg", "relative_intensity": null, "raman_active": true, "kinetic_energy": "H 94%", "motion": "stretches O–H"}, {"frequency_cm-1": 3119, "symmetry": "Ag", "relative_intensity": null, "raman_active": true, "kinetic_energy": "H 93%", "motion": "stretches O–H"}, {"frequency_cm-1": 3127, "symmetry": "Au (∥ b)", "relative_intensity": 49, "raman_active": false, "kinetic_energy": "H 93%", "motion": "stretches O–H"}, {"frequency_cm-1": 3129, "symmetry": "Bu (⊥ b)", "relative_intensity": 10, "raman_active": false, "kinetic_energy": "H 94%", "motion": "stretches O–H"}, {"frequency_cm-1": 3135, "symmetry": "Bg", "relative_intensity": null, "raman_active": true, "kinetic_energy": "H 94%", "motion": "stretches O–H"}, {"frequency_cm-1": 3400, "symmetry": "Ag", "relative_intensity": null, "raman_active": true, "kinetic_energy": "H 94%", "motion": "stretches O–H"}, {"frequency_cm-1": 3407, "symmetry": "Bu (⊥ b)", "relative_intensity": 62, "raman_active": false, "kinetic_energy": "H 94%", "motion": "stretches O–H"}, {"frequency_cm-1": 3410, "symmetry": "Au (∥ b)", "relative_intensity": 2, "raman_active": false, "kinetic_energy": "H 94%", "motion": "stretches O–H"}, {"frequency_cm-1": 3422, "symmetry": "Bg", "relative_intensity": null, "raman_active": true, "kinetic_energy": "H 94%", "motion": "stretches O–H"}]}, "structure": {"cell": {"a": 6.586, "b": 6.122, "c": 12.02, "beta": 112.05}, "sites": [["K", "4e", 0.2329, 0.1367, 0.3156], ["Ni", "2a", 0, 0, 0], ["H", "4e", 0.1917, 0.654, 0.3602], ["H", "4e", 0.2032, 0.696, 0.9736], ["H", "4e", 0.3074, 0.1873, 0.5703], ["H", "4e", 0.429, 0.0905, 0.108], ["C", "4e", 0.2563, 0.6442, 0.1723], ["O", "4e", 0.101, 0.7224, 0.4012], ["O", "4e", 0.1212, 0.6948, 0.6493], ["O", "4e", 0.301, 0.1568, 0.0454], ["O", "4e", 0.3179, 0.5499, 0.2751], ["O", "4e", 0.3298, 0.5757, 0.0927]], "relaxed_in": "r²SCAN+U+rVV10 (U = 2.4 eV on Ni)", "starting_structure": "a measured one from the Crystallography Open Database"}, "ground_state": {"method": "r²SCAN+U+rVV10", "program": "dft", "energy_above_hull_meV_per_atom": 0, "magnetic_order": "ferromagnetic", "kind_of_order_is_decided_in_this_method": false}, "notes_on_the_results": {"notes": ["The second strongest line, at 3073 cm⁻¹, is 94% as strong as the strongest, so a small error could make them change places.", "The Born charges, as means over directions and each element's atoms, are 1.20 for K, 1.96 for Ni, 0.68 for H, 2.11 for C and −1.40 for O. A line's dipole needn't follow from the mean Born charges, since their principal values run from 0.22 to 1.65 for H, from 0.26 to 3.14 for C and from −2.62 to −0.66 for O.", "A proton lies in a short hydrogen bond, which harmonic vibrations describe poorly.", "The remaining notes are on the crystal's structure and ground state.", "The magnetic order is undecided, since the lowest states are too close to rank with confidence."]}, "run_times": {"this_property": ["r²SCAN+U+rVV10 finite-difference Γ-point phonons with their ground state (46 atoms, 24 k-points, spin-polarised): 26 min on 16 vCPUs (Intel Xeon).", "r²SCAN+U+rVV10 single point with Berry-phase polarisation, 70 runs (46 atoms, 32 k-points, spin-polarised): 18 to 69 s each on 16 vCPUs, summing to 42 min.", "HSE06 single point (46 atoms, 9 k-points, spin-polarised): 35 s on 16 vCPUs (Intel Xeon).", "HSE06 DFPT permittivity and Born charges with their ground state (46 atoms, 9 k-points, further k-points of its own for the field's response, spin-polarised): 6.1 min on 32 vCPUs (AMD EPYC).", "Together these used 21 vCPU-hours."]}}